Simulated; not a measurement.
{"material": "amorphous SiO₂/largely crystalline HfO₂ with an oxide layer of 75% Sn and 25% W", "family": "dipole layers between amorphous silica and largely crystalline hafnia", "design": {"dopant": "Sn", "codopant": "W", "share": 25}, "added_cations_1e14_per_cm2": {"Sn": 5.44, "W": 1.81}, "method": "Learned potentials made this structure. NEP89 quenched the two films, and PET-MAD relaxed them, and then, with every mass set to 25 u, melted the middle of the stack at 5000 K, held it at 3200 K for 4.5 ps, cooled it to 1400 K in 9 ps and then to 100 K, and relaxed it. r²SCAN at 500 eV (PAW, Γ point, dipole correction) then relaxed it for up to 12 steps, towards 0.12 eV/Å. Atoms tagged 0 stayed where the potentials put them, and those tagged 2 moved as one body. The undoped stacks' and crystalline oxides' values were calculated beforehand in the DFT code, with the same PAW files. A threshold shift is the vacuum step of a blank, which is the same stack with a layer of HfO₂, less this stack's.", "check_against_measurements": "This method missed its check: for six elements, differences between mean shifts were 0.32 V off, where 0.25 was allowed and predicting no change gives 0.44. That supports a large change's direction, and not its size. The other quantities are unchecked. No measured shift was compared for Sn. No measured shift was compared for W.", "limits": "There is no silicon channel, gate metal or fixed charge, and the layer was put at the interface by hand. The potentials have no explicit long-range electrostatics. PET-MAD's energies favour large dipoles more than r²SCAN's do, so it probably exaggerates differences between layers. The slab's free faces can set its gap. The melt's height is fixed by an assumed volume for each oxide, which the added thickness mostly repeats.", "note": "This is one small glass. Its step scatters from glass to glass by 0.6 to 1.2 V, depending on the layer, so only the mean of many is a prediction. A state's shares are as the DFT code divides it among the atoms, and another division would give other shares.", "zero_of_the_shifts": "The blank only adds HfO₂ to HfO₂, which should shift nothing, yet its vacuum step lies 0.26 ± 0.05 V from that of the stack with no layer, for an unknown cause. So the zero of these shifts is unsure by about that much, and those from the blank were mostly more negative than the measured ones. This layer's mean shift is negative from the blank and positive from the stack with no layer, so the calculation doesn't show which way it moves a threshold.", "threshold_shift_of_all_cells_V": {"mean": -0.111, "standard_error": 0.076, "cells": 116, "mean_from_the_stack_with_no_layer": 0.153}, "r2SCAN": {"vacuum_step_hafnia_less_silica_eV": -2.199, "slab_gap_eV": 3.095, "highest_filled_state_shares": {"O": 0.96, "Si": 0.03, "Hf": 0.0, "W": 0.0, "Sn": 0.01}, "lowest_empty_state_shares": {"O": 0.5, "Si": 0.01, "Hf": 0.07, "W": 0.21, "Sn": 0.21}, "threshold_shift_V": 0.83, "largest_force_left_eV_per_angstrom": 0.065, "dopants": {"Sn": {"effective_coordination_number": 5.02, "oxygen_bond_angstrom": 2.021, "share_of_its_oxygens_on_Si": 0.3, "share_of_its_oxygens_on_Hf": 0.56}, "W": {"effective_coordination_number": 3.94, "oxygen_bond_angstrom": 1.812, "share_of_its_oxygens_on_Si": 0.22, "share_of_its_oxygens_on_Hf": 0.44}}, "Si_O_Si_bridges": 41, "oxygens_on_one_Si": 14, "O_O_bonds": 0}, "structure_from_the_learned_potentials": {"cell_angstrom": [10.5, 10.5, 30.0], "elements": "O O Si O O O O Si Si O O Si O O O Si O O Si Si Si O O Si O O O Si O O Si Si O O O O O Si Si O O O Si Si O O Si O O Si O O O O O O O O O Si O Si Si O O O O Si Si O O Si Hf O O O Hf Hf O O O Hf O Hf O Hf Hf O O Hf Hf O O O O Hf O O O O Hf Hf O Hf Hf O O O O O O O O O Hf Hf Hf Hf O O O O O Hf O O Hf O O O O Hf O O O Hf Hf O O O Hf O O O W O O W O O O O O Sn O Sn Sn O O Sn O Sn O O O O O O Sn O", "tags": "10001011101011000110110111110011001110110101000100010101111001010000100011221212111121222222212221121212211211221112122212211111111212221122122111111111111111111111111111", "positions_angstrom": [[9.736, 1.498, 11.346], [0.514, 7.755, 8.19], [7.578, 5.099, 6.228], [5.448, 2.96, 7.582], [10.214, 9.544, 11.062], [6.96, 9.418, 6.011], [9.873, 7.639, 12.936], [0.571, 2.342, 10.929], [2.644, 0.539, 9.663], [1.35, 4.02, 5.644], [1.48, 9.37, 12.995], [0.034, 3.964, 6.628], [1.321, 1.504, 9.745], [4.016, 1.648, 13.4], [3.249, 5.728, 5.874], [6.077, 6.374, 8.482], [7.47, 6.648, 5.654], [9.702, 6.048, 9.8], [9.333, 0.248, 10.379], [3.808, 7.034, 6.638], [9.241, 4.734, 10.691], [10.466, 3.706, 10.335], [5.039, 7.69, 5.809], [9.196, 8.861, 15.121], [1.354, 6.656, 11.874], [7.842, 10.203, 10.589], [6.246, 1.685, 10.579], [6.217, 3.318, 10.78], [6.71, 7.757, 7.915], [0.316, 5.029, 7.82], [6.44, 0.183, 9.944], [2.056, 0.752, 16.229], [4.504, 6.445, 8.012], [2.979, 3.756, 7.715], [9.539, 5.15, 12.249], [3.09, 0.141, 11.136], [1.623, 2.445, 12.18], [4.164, 3.02, 8.539], [0.124, 6.218, 12.814], [9.54, 9.844, 13.854], [4.05, 3.232, 5.391], [2.003, 6.029, 9.532], [5.555, 2.891, 5.976], [10.432, 9.142, 12.638], [9.461, 0.794, 8.822], [3.743, 1.508, 8.948], [9.966, 0.881, 7.292], [5.436, 9.415, 10.196], [0.534, 10.145, 6.98], [2.902, 4.169, 6.124], [2.411, 9.718, 8.719], [6.075, 6.678, 10.081], [6.595, 4.036, 5.464], [0.742, 5.686, 14.224], [0.008, 2.388, 7.016], [6.026, 10.358, 14.884], [5.905, 8.057, 12.357], [3.187, 4.906, 11.722], [3.742, 7.432, 10.952], [0.559, 6.25, 8.83], [9.084, 4.483, 6.062], [5.3, 7.916, 10.877], [1.488, 8.949, 7.634], [4.928, 3.776, 9.807], [8.576, 0.774, 6.482], [6.12, 1.372, 5.801], [6.996, 5.216, 7.763], [7.029, 0.372, 6.737], [2.648, 6.243, 11.017], [2.605, 8.134, 6.748], [6.599, 0.377, 8.361], [6.583, 7.89, 6.29], [4.401, 3.824, 20.496], [3.104, 9.023, 21.003], [6.539, 5.571, 24.601], [1.62, 0.323, 22.795], [6.861, 2.135, 19.314], [2.731, 9.07, 23.077], [5.378, 0.767, 18.739], [9.396, 3.821, 22.596], [9.769, 2.05, 15.866], [6.144, 8.517, 14.236], [8.347, 9.026, 20.938], [9.666, 3.814, 20.507], [4.096, 2.073, 24.565], [4.394, 7.351, 20.534], [0.144, 0.32, 24.182], [4.15, 0.324, 22.601], [9.345, 2.072, 24.556], [2.734, 2.073, 23.086], [7.981, 5.57, 23.073], [9.344, 5.576, 24.552], [6.54, 9.066, 24.601], [4.961, 7.346, 15.207], [1.288, 2.071, 24.609], [5.395, 0.317, 24.186], [4.147, 3.82, 22.602], [8.005, 0.162, 19.011], [0.234, 9.284, 19.936], [6.866, 3.818, 22.794], [9.722, 7.376, 20.404], [5.394, 7.318, 24.179], [0.256, 5.621, 20.705], [5.394, 3.819, 24.187], [7.982, 2.07, 23.079], [5.52, 5.584, 20.868], [3.329, 7.618, 18.817], [1.617, 3.821, 22.796], [5.577, 9.084, 20.426], [10.33, 7.979, 15.831], [9.394, 7.32, 22.59], [6.867, 0.319, 22.791], [8.306, 5.585, 20.981], [5.771, 6.967, 18.746], [9.508, 0.35, 20.462], [0.142, 3.821, 24.184], [6.995, 8.875, 19.06], [2.731, 5.572, 23.079], [1.286, 5.573, 24.603], [9.398, 0.324, 22.594], [3.534, 0.09, 16.382], [4.145, 7.318, 22.595], [6.539, 2.067, 24.605], [4.221, 0.313, 20.446], [0.305, 1.973, 20.779], [8.224, 2.057, 20.895], [1.673, 2.133, 19.216], [2.116, 2.237, 17.044], [2.538, 7.935, 16.56], [3.091, 3.77, 18.822], [2.628, 0.253, 19.138], [0.142, 7.32, 24.176], [8.262, 7.239, 18.992], [1.613, 7.321, 22.784], [4.097, 9.068, 24.551], [7.981, 9.069, 23.071], [5.405, 0.536, 16.617], [2.985, 2.137, 20.868], [6.865, 7.32, 22.784], [1.288, 9.067, 24.601], [1.721, 8.993, 18.484], [9.346, 9.071, 24.547], [4.095, 5.573, 24.557], [2.994, 5.613, 20.758], [3.434, 3.828, 16.594], [5.814, 9.086, 17.366], [7.885, 7.977, 14.886], [9.064, 1.079, 17.052], [4.385, 5.295, 16.991], [4.711, 2.598, 16.572], [1.62, 0.998, 14.735], [8.261, 3.874, 19.028], [5.496, 2.071, 20.828], [1.237, 6.659, 15.826], [0.542, 3.818, 19.01], [7.01, 5.476, 19.425], [1.674, 5.474, 19.152], [0.674, 7.18, 18.724], [3.228, 4.049, 14.819], [3.831, 3.487, 12.843], [10.14, 1.34, 18.537], [4.498, 7.41, 17.096], [7.343, 1.75, 17.147], [5.728, 3.706, 12.274], [1.781, 5.157, 17.024], [7.726, 4.051, 10.521], [1.046, 10.266, 17.06], [5.79, 3.856, 18.989], [2.373, 0.641, 12.931], [8.786, 9.912, 16.368]]}, "structure_after_r2SCAN": {"cell_angstrom": [10.5, 10.5, 30.0], "elements": "O O Si O O O O Si Si O O Si O O O Si O O Si Si Si O O Si O O O Si O O Si Si O O O O O Si Si O O O Si Si O O Si O O Si O O O O O O O O O Si O Si Si O O O O Si Si O O Si Hf O O O Hf Hf O O O Hf O Hf O Hf Hf O O Hf Hf O O O O Hf O O O O Hf Hf O Hf Hf O O O O O O O O O Hf Hf Hf Hf O O O O O Hf O O Hf O O O O Hf O O O Hf Hf O O O Hf O O O W O O W O O O O O Sn O Sn Sn O O Sn O Sn O O O O O O Sn O", "tags": "10001011101011000110110111110011001110110101000100010101111001010000100011221212111121222222212221121212211211221112122212211111111212221122122111111111111111111111111111", "positions_angstrom": [[9.789, 1.502, 11.334], [0.514, 7.755, 8.19], [7.578, 5.099, 6.228], [5.448, 2.96, 7.582], [10.201, 9.553, 11.04], [6.96, 9.418, 6.011], [9.796, 7.695, 12.905], [0.556, 2.393, 10.821], [2.622, 0.554, 9.634], [1.35, 4.02, 5.644], [1.39, 9.46, 13.067], [0.034, 3.964, 6.628], [1.31, 1.539, 9.659], [3.906, 1.727, 13.408], [3.249, 5.728, 5.874], [6.077, 6.374, 8.482], [7.47, 6.648, 5.654], [9.671, 6.078, 9.764], [9.324, 0.265, 10.37], [3.808, 7.034, 6.638], [9.18, 4.762, 10.629], [10.371, 3.714, 10.237], [5.039, 7.69, 5.809], [9.004, 9.007, 15.08], [1.309, 6.733, 11.85], [7.825, 10.259, 10.615], [6.209, 1.712, 10.571], [6.174, 3.341, 10.78], [6.71, 7.757, 7.915], [0.316, 5.029, 7.82], [6.427, 0.218, 9.939], [1.826, 1.046, 16.039], [4.504, 6.445, 8.012], [2.979, 3.756, 7.715], [9.496, 5.184, 12.178], [2.998, 0.163, 11.137], [1.651, 2.577, 12.028], [4.164, 3.02, 8.539], [0.045, 6.28, 12.734], [9.411, 9.918, 13.787], [4.05, 3.232, 5.391], [1.99, 6.021, 9.537], [5.555, 2.891, 5.976], [10.362, 9.198, 12.63], [9.461, 0.794, 8.822], [3.743, 1.508, 8.948], [9.966, 0.881, 7.292], [5.401, 9.465, 10.155], [0.534, 10.145, 6.98], [2.902, 4.169, 6.124], [2.411, 9.718, 8.719], [6.043, 6.698, 10.079], [6.595, 4.036, 5.464], [0.599, 5.765, 14.176], [0.008, 2.388, 7.016], [5.87, 10.558, 14.726], [5.858, 8.123, 12.293], [3.234, 5.059, 11.74], [3.688, 7.539, 10.884], [0.559, 6.25, 8.83], [9.084, 4.483, 6.062], [5.26, 7.964, 10.816], [1.488, 8.949, 7.634], [4.886, 3.793, 9.812], [8.576, 0.774, 6.482], [6.12, 1.372, 5.801], [6.996, 5.216, 7.763], [7.029, 0.372, 6.737], [2.622, 6.334, 11.001], [2.605, 8.134, 6.748], [6.599, 0.377, 8.361], [6.583, 7.89, 6.29], [4.178, 4.081, 20.319], [2.879, 9.29, 20.828], [6.316, 5.839, 24.413], [1.397, 0.591, 22.607], [6.613, 2.386, 19.126], [2.508, 9.338, 22.889], [5.129, 1.011, 18.551], [9.173, 4.09, 22.408], [9.505, 2.245, 15.645], [5.996, 8.699, 14.13], [8.121, 9.287, 20.748], [9.413, 4.053, 20.318], [3.873, 2.341, 24.377], [4.175, 7.631, 20.348], [-0.079, 0.588, 23.994], [3.927, 0.592, 22.413], [9.122, 2.341, 24.368], [2.51, 2.341, 22.898], [7.758, 5.838, 22.885], [9.12, 5.844, 24.364], [6.317, 9.334, 24.413], [4.739, 7.575, 15.054], [1.064, 2.339, 24.421], [5.172, 0.585, 23.998], [3.924, 4.088, 22.414], [7.758, 0.435, 18.834], [-0.019, 9.557, 19.711], [6.643, 4.086, 22.606], [9.505, 7.64, 20.219], [5.171, 7.586, 23.991], [0.005, 5.86, 20.526], [5.171, 4.087, 23.999], [7.759, 2.338, 22.89], [5.29, 5.851, 20.688], [3.174, 8.04, 18.621], [1.394, 4.089, 22.607], [5.367, 9.344, 20.244], [10.097, 8.123, 15.857], [9.171, 7.588, 22.402], [6.644, 0.587, 22.603], [8.061, 5.847, 20.793], [5.563, 7.232, 18.576], [9.274, 0.609, 20.273], [-0.081, 4.089, 23.996], [6.783, 9.138, 18.875], [2.508, 5.841, 22.891], [1.063, 5.841, 24.415], [9.175, 0.593, 22.406], [3.304, 0.379, 16.166], [3.922, 7.586, 22.407], [6.316, 2.335, 24.417], [3.987, 0.561, 20.25], [0.07, 2.221, 20.597], [7.986, 2.323, 20.705], [1.438, 2.375, 19.04], [1.893, 2.516, 16.867], [2.32, 8.199, 16.37], [2.86, 4.006, 18.668], [2.389, 0.509, 18.951], [-0.081, 7.588, 23.988], [8.054, 7.5, 18.805], [1.39, 7.589, 22.596], [3.874, 9.337, 24.363], [7.758, 9.338, 22.883], [5.188, 0.788, 16.407], [2.752, 2.394, 20.688], [6.642, 7.588, 22.596], [1.065, 9.336, 24.413], [1.484, 9.263, 18.262], [9.123, 9.339, 24.358], [3.872, 5.841, 24.368], [2.762, 5.904, 20.544], [3.25, 4.079, 16.48], [5.594, 9.347, 17.185], [7.697, 8.122, 14.848], [8.819, 1.313, 16.869], [4.174, 5.574, 16.86], [4.528, 2.86, 16.492], [1.364, 1.313, 14.553], [8.014, 4.132, 18.839], [5.266, 2.33, 20.64], [1.059, 6.879, 15.673], [0.299, 4.058, 18.835], [6.778, 5.733, 19.237], [1.424, 5.694, 18.993], [0.505, 7.434, 18.61], [3.092, 4.231, 14.7], [3.754, 3.548, 12.782], [9.888, 1.612, 18.348], [4.28, 7.684, 16.928], [7.101, 1.992, 16.957], [5.676, 3.711, 12.278], [1.582, 5.412, 16.908], [7.665, 4.088, 10.498], [0.807, 10.564, 16.863], [5.555, 4.118, 18.817], [2.253, 0.755, 12.876], [8.574, 10.103, 16.271]]}, "run_times": ["melt and quench of 2 cells with the learned potential PET-MAD, 64 runs (170 atoms): 2,104 to 5,144 s each on 4 vCPUs (AMD EPYC, Intel Xeon).", "r²SCAN relaxation, 128 runs (170 atoms): 124 to 938 s each on 16 vCPUs (AMD EPYC, Intel Xeon).", "HSE06 single point, 3 runs (170 atoms): 432 to 1,078 s each on 16 vCPUs (AMD EPYC, Intel Xeon)."]}